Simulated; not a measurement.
{"formula": "La4ScAg3", "space_group": "Pmmm", "property": "magnetic ground state among collinear orders", "method": {"name": "r²SCAN", "program": "dft", "known_error": "On metals with no moment on V to Ni or in an f shell in our tests, it told rightly whether a magnet has a net moment or is an antiferromagnet in 4 of 7, gave moments to 7 of 18 that have no magnetic order, and made weak magnets' moments several times too large. Its competing phases and elements may have used any of our builds. Put on one zero, their energies agreed within 0.13 meV per atom in nine of ten, but about one magnetic run in fifty ended in another state."}, "notes": ["The moments are spins alone, and a site's is that within a sphere whose radius is about 0.4 of its atom's shortest bond.", "A label such as La2 counts that element's sites, in the structure's order.", "The polarisation is averaged over about 0.1 eV."], "caution": "Some of these results are doubtful; see the notes after them.", "structure": {"cell": {"a": 3.712, "b": 5.507, "c": 11.132}, "sites": [["La", "1a", 0, 0, 0], ["La", "1c", 0, 0, 0.5], ["La", "2r", 0, 0.5, 0.2612], ["Sc", "1f", 0.5, 0.5, 0], ["Ag", "1h", 0.5, 0.5, 0.5], ["Ag", "2s", 0.5, 0, 0.236]], "relaxed_in": "r²SCAN", "starting_structure": "a calculated one from the Alexandria database"}, "values": {"magnetic_order": "ferromagnetic", "kind_of_order_is_decided_in_this_method": true, "net_moment_μB_per_formula_unit": 0.34, "magnetisation_T": 0.017, "site_moments_μB": {"La2": 0.11}, "spin_polarisation_at_fermi_level_percent": 10, "list_of_orders": [{"order": "parallel spins", "energy_meV_per_magnetic_atom": -0.4}, {"order": "no moments", "energy_meV_per_magnetic_atom": 9.0}]}, "ground_state": {"method": "r²SCAN", "program": "dft", "energy_above_hull_meV_per_atom": 56}, "notes_on_the_results": {"notes": ["By their coarse meshes of k-points, the list's energies can be several meV off.", "DFT often gives a metal weak moments that the real one lacks, so this one's may not be real.", "This is the lowest state found from eight collinear starts. The list's distances and energies, per magnetic atom, are from rougher runs with fewer k-points, on the structure relaxed from parallel spins. With the two compared states relaxed and with the full k-points, the best other state lies 4.2 meV per magnetic atom higher. The atoms that count as magnetic here are 1/4 of the La."]}}